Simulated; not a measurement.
{"formula": "RbTlSe3", "space_group": "Cmc2_1", "property": "effective masses", "method": {"name": "r²SCAN+rVV10 without spin–orbit coupling or phonons, as the bare bands' conductivity masses, averaged over each edge's carriers at 300 K", "program": "The DFT code and BoltzTraP2 26.3.1", "known_error": "In our tests against HSE06 with spin–orbit coupling, r²SCAN's mean masses were 8% off for the electrons of 12 semiconductors and 13% off for the holes of nine, which were mostly too light."}, "notes": ["A carrier's mass is the harmonic mean over directions.", "The distance to the next band is the least at one k-point, among the states within 0.1 eV of the edge.", "Spin–orbit coupling on its heavy atoms can change the masses markedly.", "Coordinates of k are in the reciprocal axes of the conventional cell.", "The remaining notes are on the crystal's structure and ground state.", "Without spin–orbit coupling, a narrow gap in r²SCAN+rVV10 of a compound of Sb, Te, Hg or Tl can be too wide as well as too narrow."], "values": {"electron_mass_mₑ": 0.49, "electron_masses_by_direction_mₑ": {"along a": 0.24, "along c": 0.55, "along b": 7.3}, "electron_density_of_states_mass_mₑ": 1.2, "effective_density_of_conduction_states_at_300_K_per_cm3": 3.5e+19, "conduction_bottom_at": "zone-boundary point k = (0, 1, 0)", "distance_to_the_next_conduction_band_eV": 0.66, "hole_mass_mₑ": 1.6, "hole_masses_by_direction_mₑ": {"along a": 1.0, "along c": 2.1, "along b": 2.1}, "hole_density_of_states_mass_mₑ": 2.3, "effective_density_of_valence_states_at_300_K_per_cm3": 8.6e+19, "valence_top_at": "zone-boundary point k = (0, 1, 0)", "distance_to_the_next_valence_band_eV": 0.37}, "structure": {"cell": {"a": 7.549, "b": 10.608, "c": 7.731}, "sites": [["Rb", "4a", 0, 0.0711, 0], ["Tl", "4a", 0, 0.4001, 0.217], ["Se", "4a", 0, 0.2848, 0.658], ["Se", "8b", 0.2451, 0.3265, 0.8444]], "relaxed_in": "r²SCAN+rVV10", "starting_structure": "a calculated one, made by putting other elements into a structure from the Materials Project or the Crystallography Open Database and relaxing it with the learned potential PET-OMat"}, "ground_state": {"method": "r²SCAN+rVV10", "program": "dft", "energy_above_hull_meV_per_atom": 39, "magnetic_order": "none"}, "run_times": {"this_property": ["r²SCAN+rVV10 single point with band energies, 6 runs (10 atoms, 72 k-points): from 17 s (bands at 42 k-points) to 48 s (bands at 320 k-points) on 16 vCPUs (Intel Xeon), summing to 3.1 min.", "r²SCAN+rVV10 single point with band energies (10 atoms, 72 k-points, bands at 2 k-points): 28 s on 4 vCPUs (Intel Xeon).", "BoltzTraP2, band interpolation and Boltzmann transport (10 atoms, 4 bands, 742 irreducible k-points): 15 s on 4 vCPUs (AMD EPYC).", "Together these used 52 vCPU-minutes."]}}